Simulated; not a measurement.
{"formula": "Cu2InBSe4", "space_group": "I-4", "property": "point defect", "of": {"defect": "Sn on In's site"}, "method": {"name": "DD-RSH-CAM supercell at one k-point, with the atoms held where r²SCAN left them after a search in PBEsol, and corrected for its size", "program": "VASP 6.6.1, with our DFT code for the band gap and the permittivities, our DFT code for the step to the valence-band top, and pydefect 0.10.1 for the correction", "known_error": "Seventeen donors' levels were 0.19 eV from measured ones on average, but the six deeper than 0.1 eV were 0.4 off and the worst 1.7. Any check of this hybrid's levels against measurement, here or in the notes, used r²SCAN's step from the supercell's highest filled level to the valence-band top. None was repeated with the hybrid's own step, which is used here. That step is calculated in our DFT code, and is taken to be the same in VASP."}, "notes": ["Charges from +1 to −1 were calculated, in a supercell of 48 atoms whose images lie 10.3 Å apart. There, at one mean-value k-point, away from Γ, VASP relaxed twelve defect structures with PBEsol, and then, with r²SCAN, the best at each charge that the defect held. A relaxation stops, often at its first step in the second functional, once it is predicted to gain under 4 meV more in the first or 8 meV in the second, and that gain is counted. One that runs out of steps may have up to 50 meV left. The size correction (after Kumagai and Oba) uses a static permittivity of 11.8.", "Only the nearest neighbours are listed, so longer bonds may be left out.", "The remaining notes are on the crystal's structure and ground state.", "r²SCAN puts Cu's and Ag's filled d levels too high, so such a compound's gap is typically 0.6 to 1.1 eV too narrow, and can close."], "values": {"host_band_gap_eV": 2.12, "stable_charges": [1, 0, -1], "transition_levels": [{"charges": "+1/0", "above_valence_band_eV": 1.45, "below_conduction_band_eV": 0.67}, {"charges": "0/-1", "above_valence_band_eV": 1.71, "below_conduction_band_eV": 0.41}]}, "structure": {"cell": {"a": 5.515, "c": 10.827}, "sites": [["Cu", "2a", 0, 0, 0], ["Cu", "2c", 0, 0.5, 0.25], ["In", "2b", 0, 0, 0.5], ["B", "2d", 0, 0.5, 0.75], ["Se", "8g", 0.2059, 0.2615, 0.8579]], "relaxed_in": "r²SCAN", "starting_structure": "a calculated one from the Open Quantum Materials Database"}, "ground_state": {"method": "r²SCAN", "program": "our DFT code", "energy_above_hull_meV_per_atom": 51, "magnetic_order": "none"}, "notes_on_the_results": {"notes": ["VASP then ran DD-RSH-CAM on three of the defect's structures and on the perfect cell, with the atoms held. Those are the states that were stable in r²SCAN or might become so, and the hybrid hasn't tested any other charge. The valence-band top is the perfect cell's highest level, moved by DD-RSH-CAM's own step from its k-point to the true top, and the gap of 2.1 eV is DD-RSH-CAM's by our DFT code. The step from the perfect cell's highest filled level to the valence-band top is 0.20 eV, by two DD-RSH-CAM runs in our DFT code on r²SCAN's structures: the perfect supercell at its one k-point, and the crystal's own cell on a k-mesh. Having only one k-point shifts that level, usually downwards through the exact exchange, and counting the step from it cancels that error. DD-RSH-CAM's share of exact exchange falls from 100% at short range to 11% at long range, which is the inverse of the crystal's electronic permittivity, and is half way between at 0.4 Å. In our tests DD-RSH-CAM gives Cu₂O its measured gap, but makes those of CuCl, CuBr and CuI 0.5 to 0.8 eV too wide.", "As the Fermi level rises through the gap, the defect's charge goes from +1 to 0, then −1. (+1/0) lies 1.45 eV above the valence-band top and 0.67 eV below the conduction-band bottom. (0/−1) lies 1.71 eV above the valence-band top and 0.41 eV below the conduction-band bottom.", "Counting from the valence-band top, the study from r²SCAN's energies, in HSE06's gap of 1.7 eV, has (+1/0) at 1.14 eV; (0/−1) at 1.48 eV. That puts (+1/0) 0.57 eV and (0/−1) 0.24 eV below HSE06's conduction-band bottom.", "At a charge of +1, it has 4 Se at 2.60 Å, where In had 4 Se at 2.59 Å. At a charge of 0, with one unpaired electron and 83% of the atoms' spin on one Sn and four Se, it has 4 Se at 2.71 Å, where In had 4 Se at 2.59 Å. At a charge of −1, it has 4 Se at 2.71 to 3.14 Å and 2 Cu at 2.97 to 3.03 Å, where In had 4 Se at 2.59 Å, and lies 0.9 Å off the site."]}, "run_times": {"this_property": ["Our DFT code, r²SCAN DFPT permittivity and Born charges with their ground state (8 atoms, 128 k-points, 432-point k-mesh for the density and further k-points of its own for the field's response): 9.1 min on 4 vCPUs (Intel Xeon Platinum 8488C).", "Our DFT code, RPA@r²SCAN dielectric matrix at one q-point with its ground state (8 atoms, 4 k-points, 687 empty bands, 150 eV screening cutoff): 7 s on 16 vCPUs (AMD EPYC).", "Our DFT code, DD-RSH-CAM single point (8 atoms, 5×5×5 k-mesh): 91 s on 16 vCPUs (AMD EPYC).", "Our DFT code, DD-RSH-CAM's screened stand-in single point with band energies (8 atoms, 5×5×5 k-mesh, bands at 2 k-points): 79 s on 16 vCPUs (AMD EPYC).", "Our DFT code, r²SCAN single point (8 atoms, 4×4×4 k-mesh): 8 s on 4 vCPUs (AMD EPYC).", "Our DFT code, HSE06 single point with band energies (8 atoms, 5×5×5 k-mesh, bands at 2 k-points): 72 s on 16 vCPUs (AMD EPYC).", "Our DFT code, r²SCAN single point with band energies (8 atoms, 128 k-points, bands at 4 k-points): 11 s on 4 vCPUs (AMD EPYC).", "Our DFT code, r²SCAN DFPT Γ-point phonons, permittivity and Born charges with their ground state (8 atoms, 128 k-points, 432-point k-mesh for the density and further k-points of its own for the field's response): 2.2 min on 16 vCPUs (AMD EPYC).", "pydefect, finite-size charge corrections, 18 runs: 2 to 4 s each on 4 vCPUs, summing to 40 s.", "Our DFT code, DD-RSH-CAM single point of the perfect supercell for the step to the valence-band top (48 atoms, 1 k-point): 18 s on 16 vCPUs (Intel Xeon).", "Our DFT code, DD-RSH-CAM single point with band edges for the step to the valence-band top (8 atoms, 125 k-points): 21 s on 16 vCPUs (Intel Xeon).", "Its runs, timed or not, include those on the perfect crystal, and the semilocal search for the defect's structures."]}}